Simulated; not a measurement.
{"formula": "WFe2Ni9", "space_group": "P4/mmm", "property": "electric field gradients and quadrupole couplings", "method": {"name": "r²SCAN", "program": "our DFT code", "known_error": "In our tests on 74 crystals, none a known magnet or with a U, 83 quadrupole couplings lay typically 10% from the measured ones, but small ones can be far off, and in four salts with nearly degenerate d orbitals Fe's Mössbauer splittings were mostly 1.6 to 3 times too large."}, "notes": ["The gradients are for atoms at rest. Vzz is the tensor's principal value of largest size. A coupling is the size of eQVzz/h, for the isotope's tabulated quadrupole moment Q (Stone, IAEA, INDC(NDS)-0833, 2021). A site's number counts its element's sites in the structure's order.", "Spin–orbit coupling is left out, which can move the gradients at and beside W. In our tests it moved some heavy elements' by next to nothing, and Bi's in Bi₂Se₃ by over half.", "The gradient at Ni1, Ni2, Ni3 and Ni4 is less sure than the known error says. In our repeats of gradients over 0.3 × 10²¹ V/m² that passed our other checks, our DFT code's and VASP's sizes differed by over a quarter at 17 of 48 sites of Ni and 12 of 44 of Ir, against 4% of all others.", "We haven't compared a gradient at W with measurement, so the known error doesn't cover it.", "The gradients are those of the magnetic state, whose order, uneven filling of the orbitals or slight distortion can give a site a gradient or an asymmetry that the structure's symmetry forbids. Where it makes a site's atoms differ, the largest is given. An NQR line leaves out the hyperfine field of that order, which would split it.", "The remaining notes are on the crystal's structure and ground state.", "r²SCAN puts the magnetic metals Cr, Fe and Co too low in energy beside many of their compounds, so one that has been made can seem unstable, most of all where that element is among its competing phases.", "r²SCAN can give a metal moments that are too large, or that the real one lacks, and can choose the wrong order."], "caution": "Some of these results are doubtful; see the notes after them.", "structure": {"cell": {"a": 3.548, "c": 10.606}, "sites": [["W", "1a", 0, 0, 0], ["Fe", "2g", 0, 0, 0.3395], ["Ni", "1c", 0.5, 0.5, 0], ["Ni", "2e", 0, 0.5, 0.5], ["Ni", "2h", 0.5, 0.5, 0.3346], ["Ni", "4i", 0, 0.5, 0.1688]], "relaxed_in": "r²SCAN", "starting_structure": "a calculated one from the Alexandria database"}, "values": {"sites": {"W": {"Vzz_1e21_V_per_m2": 3.11, "asymmetry": 0.0}, "Fe": {"Vzz_1e21_V_per_m2": -0.2, "asymmetry": 0.0}, "Ni1": {"Vzz_1e21_V_per_m2": -2.18, "asymmetry": 0.0, "Vzz_axis": "along c", "isotope": "61Ni", "quadrupole_coupling_size_MHz": 8.52, "highest_NQR_line_MHz": 4.26}, "Ni2": {"Vzz_1e21_V_per_m2": -0.51, "asymmetry": 0.22, "Vzz_axis": "along c", "isotope": "61Ni", "quadrupole_coupling_size_MHz": 2.01, "highest_NQR_line_MHz": 1.01}, "Ni3": {"Vzz_1e21_V_per_m2": -0.7, "asymmetry": 0.0, "Vzz_axis": "along c", "isotope": "61Ni", "quadrupole_coupling_size_MHz": 2.75, "highest_NQR_line_MHz": 1.38}, "Ni4": {"Vzz_1e21_V_per_m2": -2.02, "asymmetry": 0.03, "Vzz_axis": "at right angles to c", "isotope": "61Ni", "quadrupole_coupling_size_MHz": 7.91, "highest_NQR_line_MHz": 3.95}}}, "ground_state": {"method": "r²SCAN", "program": "our DFT code", "energy_above_hull_meV_per_atom": 43, "magnetic_order": "antiferromagnetic", "kind_of_order_is_decided_in_this_method": false}, "notes_on_the_results": {"notes": ["At Ni2, a coarser mesh of k-points changes the gradient by 6%.", "By Löwdin's projections, Ni1's d orbitals hold 8.80 electrons, and dxy + dx²−y² − (dxz + dyz)/2 − dz² is −0.10, with z along the axis of Vzz; Ni3's d orbitals hold 8.84 electrons, and dxy + dx²−y² − (dxz + dyz)/2 − dz² is 0.00, with z along the axis of Vzz; Ni4's d orbitals hold 8.82 electrons, and dxy + dx²−y² − (dxz + dyz)/2 − dz² is −0.06, with z along the axis of Vzz. These counts move charge from anions to cations, so they compare only between sites with like neighbours, and to about 0.03 electron. A positive imbalance makes Vzz more positive, but uneven p orbitals, which aren't counted, often outweigh it.", "At W and Fe, a coarser mesh of k-points may change the gradient by up to a quarter, or by 0.04 × 10²¹ V/m² where it is small.", "The remaining notes are on the crystal's structure and ground state.", "The magnetic order is undecided, since the lowest states are too close to rank with confidence."]}, "run_times": {"this_property": ["Our DFT code, r²SCAN single point with electric field gradients, 2 runs (24 atoms, spin-polarised): 65 s (392 k-points) and 82 s (676 k-points) on 16 vCPUs (AMD EPYC).", "Our DFT code, r²SCAN single point (24 atoms, 392 k-points, spin-polarised): 89 s on 16 vCPUs (AMD EPYC).", "Together these used 63 vCPU-minutes."]}}